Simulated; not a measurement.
{"material": "amorphous La₃₂Nb₂₈Zr₂₈Bi₁₂ oxide", "nominal_atomic_percent": {"Bi": 4.11, "La": 10.96, "Nb": 9.59, "O": 65.75, "Zr": 9.59}, "how_its_cells_were_made": "The learned potential PET-MAD-S 1.6 cooled 6 melts of about 97 atoms (starting temperature 3900 to 4500 K) at 85 to 99 K/ps, with its pressure corrected to DFT's, to 45% of their starting temperature, and then to 300 K in a few ps. VASP, in r²SCAN+rVV10 without spin, then relaxed each glass's atoms and volume at 0 K. Springs kept the hot anions from pairing. So fast a quench leaves more disorder than a real glass has, and the composition may really crystallise or unmix.", "cell": "Number 2 of 6. One cell's values scatter about the glass's.", "atoms_in_the_cell": {"Bi": 4, "La": 10, "Nb": 10, "O": 64, "Zr": 9}, "structure": {"method": "A learned potential's quench, last relaxed in r²SCAN+rVV10 by our DFT code.", "cubic_cell_side_angstrom": 11.222, "positions_angstrom": {"Bi": [[5.68, 2.48, 5.39], [0.3, 9.88, 7.89], [2.69, 4.18, 4.9], [2.15, 0.03, 4.05]], "La": [[9.52, 4.33, 4.01], [2.2, 1.33, 9.1], [9.4, 8.26, 1.88], [5.97, 2.26, 9.12], [8.56, 5.43, 10.39], [0.63, 4.98, 7.79], [5.86, 10.58, 3.36], [4.01, 9.68, 6.72], [7.95, 10.66, 7.02], [3.29, 4.92, 11.1]], "Nb": [[8.16, 4.18, 7.03], [5.76, 8.13, 9.21], [11.13, 1.96, 6.23], [6.52, 5.43, 1.96], [2.82, 2.15, 1.68], [9.2, 0.76, 3.31], [0.73, 7.43, 10.81], [9.22, 7.31, 6.97], [0.99, 5.77, 2.61], [3.81, 7.82, 3.79]], "O": [[1.43, 5.83, 9.83], [7.81, 0.39, 1.95], [4.25, 4.09, 9.07], [3.63, 0.4, 1.84], [5.31, 8.65, 4.85], [7.76, 3.08, 5.49], [6.05, 4.01, 3.03], [9.36, 10.02, 0.27], [0.88, 8.43, 9.26], [8.27, 3.18, 8.7], [0.88, 1.37, 1.64], [4.39, 2.95, 1.05], [0.75, 4.77, 4.32], [10.4, 1.95, 4.43], [2.76, 6.25, 3.56], [8.21, 11.17, 4.62], [10.96, 7.13, 6.56], [0.53, 8.95, 0.8], [6.72, 1.58, 11.19], [6.09, 9.4, 7.91], [9.8, 0.96, 7.22], [4.44, 8.58, 10.65], [4.4, 0.51, 9.82], [6.12, 1.57, 3.56], [6.5, 6.44, 8.94], [1.54, 3.03, 6.32], [5.38, 6.13, 5.75], [0.96, 0.43, 5.85], [9.14, 8.73, 8.13], [2.67, 2.15, 3.6], [2.67, 8.81, 4.86], [1.9, 4.02, 1.85], [6.27, 4.12, 7.35], [2.01, 11.03, 10.97], [10.66, 4.68, 1.87], [0.25, 2.49, 8.28], [6.1, 1.05, 6.92], [5.49, 6.81, 3.06], [8.07, 0.44, 9.28], [10.22, 6.92, 11.09], [10.04, 1.46, 0.11], [7.26, 4.15, 0.7], [4.2, 7.5, 8.18], [9.23, 5.68, 8.13], [2.32, 10.51, 7.98], [7.6, 6.86, 0.88], [4.04, 8.85, 2.26], [7.92, 6.0, 3.28], [1.83, 6.62, 1.06], [11.14, 0.07, 9.49], [5.8, 10.31, 0.94], [10.97, 7.0, 3.11], [7.18, 8.75, 2.66], [2.82, 5.31, 6.82], [1.92, 2.75, 10.97], [10.05, 3.77, 6.4], [8.73, 2.61, 2.58], [10.34, 3.76, 10.29], [10.37, 10.75, 2.6], [7.0, 8.86, 10.54], [5.16, 6.15, 0.71], [8.15, 8.35, 5.68], [8.13, 5.81, 5.91], [4.0, 0.08, 5.0]], "Zr": [[7.62, 10.87, 11.13], [4.67, 5.58, 7.6], [5.92, 8.15, 1.11], [6.82, 2.38, 1.79], [0.05, 10.95, 0.48], [0.06, 3.11, 0.71], [3.9, 10.51, 0.06], [9.79, 1.81, 9.31], [6.82, 7.08, 4.72]]}}, "density": {"method": "The volume that VASP's r²SCAN+rVV10 gave after the learned potential's quench.", "known_error": "It was 4% from the measured density (root mean square) in 45 oxide glasses and dense films.", "g_per_cm3": 5.87}, "thermal_conductivity": {"method": "Calculated by the harmonic theory of Allen and Feldman, in r²SCAN+rVV10 without spin, by our plane-wave PAW DFT code. That relaxed the cell's atoms again at its volume, to 0.003 eV/Å, and found its force constants by perturbation theory, at 500 eV and Γ. They were interpolated to 4×4×4 wavevectors, with the long-ranged forces of the Born charges. A mode's diffusivity sums its couplings to the others by the heat flux, and we gave that sum's delta function a Gaussian's standard deviation of 1 meV, which is four spacings of the lower half of the modes. The modes have Bose–Einstein statistics, and the structure is frozen at every temperature. Anharmonicity, the long free paths of sound waves, any electrons' heat and a film's interfaces are left out.", "known_error": "It usually reads low, and it failed its check on films. For about 55 bulk oxide glasses at room temperature, it gave a median 0.8 of the measured value, and 0.65 to 1.1 for eight in ten. About a quarter of those were measured as diffusivities, which we multiplied by our own heat capacities. For 19 oxide and nitride films the median was 0.8 too, but that range was 0.5 to 1.6, and it predicted the changes between one laboratory's films no better than assuming none. In–Zn and In–Ga–Zn oxides read 0.45 to 0.75, and no oxide of Hf or Zr could be checked. Other temperatures are nearly unchecked, and the cold values can be much lower still, as Si₃N₄'s was at 100 K.", "cautions": ["Some of these results are doubtful; see the notes after them."], "at_300_k_w_per_m_k": 0.713, "along_x_y_and_z_at_300_k_w_per_m_k": [0.663, 0.762, 0.714], "by_temperature_w_per_m_k": {"100 K": 0.37, "150 K": 0.502, "200 K": 0.597, "250 K": 0.665, "300 K": 0.713, "400 K": 0.772, "500 K": 0.805, "600 K": 0.824}, "notes_on_the_results": {"cautions": ["In this cell, some interpolated modes away from Γ are imaginary, and are left out."]}}, "dielectric_response": {"method": "Perturbation theory in r²SCAN+rVV10 by our DFT code, on a shifted 2×2×2 mesh, with the ions' part from the harmonic modes at Γ. One soft mode can dominate that part in a cell.", "known_error": "These weren't themselves checked against measurements. In 356 oxide cells both constants were a median 2% above those of a method in VASP, whose static constant erred by about 25% against measured oxides. That one was 1.6 to 1.8 times too high for five of nine films with much La or Zr, and only 0.4 to 0.6 of the four highest measured constants, those of Nb₂O₅, SrTa₂O₆, LaLuO₃ and a bismuth borate.", "electronic_dielectric_constant": 4.54, "static_dielectric_constant": 21.5, "mean_born_charges_e": {"Bi": 4.1, "La": 4.36, "Nb": 5.62, "O": -2.52, "Zr": 5.04}}, "run_times": ["r²SCAN+rVV10 relaxation, perturbation theory with a field and Allen–Feldman sums in our DFT code (97 atoms): 593 s on 16 vCPUs (AMD EPYC)."]}